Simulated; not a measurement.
{"formula": "MgPd5Au2", "space_group": "Pbam", "property": "plasma frequency and Fermi velocity", "method": {"name": "r²SCAN", "program": "The DFT code and BoltzTraP2 26.3.1", "known_error": "In our tests on 28 metals, its plasma frequencies missed the measured ones by 13% in the median and were mostly too high, most of all in the magnets Fe and FeSn, at 1.7 and 2.6 times the measured."}, "notes": ["BoltzTraP2 interpolated the bands from 6800 irreducible k-points. The sums over the Fermi surface are at 300 K, without spin–orbit coupling. The plasma frequency is Drude's, unscreened. All electrons are taken to have one mean free path λ, which isn't calculated. Correlations that make electrons heavier are left out."], "structure": {"cell": {"a": 5.59, "b": 11.194, "c": 4}, "sites": [["Mg", "2a", 0, 0, 0], ["Pd", "2c", 0, 0.5, 0], ["Pd", "4g", 0.0067, 0.2487, 0], ["Pd", "4h", 0.2433, 0.8766, 0.5], ["Au", "4h", 0.2444, 0.6256, 0.5]], "relaxed_in": "r²SCAN", "starting_structure": "a calculated one from the Open Quantum Materials Database"}, "values": {"plasma_frequency_eV": 4.2, "rms_fermi_velocity_1e5_m_per_s": 3.97, "resistivity_times_mean_free_path_1e-16_ohm_m2": 13.5, "lowest_plasma_frequency_eV": 4.08, "highest_plasma_frequency_eV": 4.41, "resistivity_times_mean_free_path_along_best_axis_1e-16_ohm_m2": 11.7, "resistivity_times_mean_free_path_along_worst_axis_1e-16_ohm_m2": 15.5}, "ground_state": {"method": "r²SCAN", "program": "dft", "energy_above_hull_meV_per_atom": 0, "magnetic_order": "none"}, "notes_on_the_results": {"notes": ["The plasma frequency is 4.41 eV along a, 4.10 along c and 4.08 along b, with a root mean square of 4.20. On their own k-mesh, these sums have 0.67 states per eV and atom at the Fermi level.", "The resistivity times λ is 11.7 × 10⁻¹⁶ Ω m² along c, 13.8 along a and 15.5 along b, with a harmonic mean of 13.5."]}, "run_times": {"this_property": ["r²SCAN single point with band energies, 27 runs (16 atoms, 180 k-points): from 13 s (bands at 64 k-points) to 1.9 min (bands at 510 k-points) on 16 vCPUs, summing to 17 min.", "BoltzTraP2, band interpolation and Boltzmann transport, 5 runs (16 atoms, 14 bands): from 9 s (64 irreducible k-points) to 55 s (2,550 irreducible k-points) on 4 vCPUs (AMD EPYC), summing to 1.7 min.", "BoltzTraP2, band interpolation and Boltzmann transport (16 atoms, 14 bands, 6,800 irreducible k-points): 3.0 min on 32 vCPUs (AMD EPYC).", "Together these used 6.2 vCPU-hours."]}}